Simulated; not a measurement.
{"formula": "Li6AlSb3", "space_group": "P2_1/m", "property": "electric field gradients and quadrupole couplings", "method": {"name": "r²SCAN", "program": "dft", "known_error": "In our tests on 74 crystals, 83 quadrupole couplings of various elements lay typically 10% from the measured ones, and within 25% four times in five, though small ones can be far off."}, "notes": ["The gradients are for atoms at rest. Vzz is the tensor's principal value of largest size. A coupling is the size of eQVzz/h, for the isotope's tabulated quadrupole moment Q (Stone, IAEA, INDC(NDS)-0833, 2021). A site's number counts its element's sites in the structure's order.", "Spin–orbit coupling is left out, which can move the gradients at and beside Sb. In our tests it moved some heavy elements' by next to nothing, and Bi's in Bi₂Se₃ by over half."], "caution": "Some of these results are doubtful; see the notes after them.", "structure": {"cell": {"a": 8.681, "b": 4.634, "c": 10.921, "beta": 101.19}, "sites": [["Li", "2e", 0.0157, 0.25, 0.385], ["Li", "2e", 0.3622, 0.25, 0.0234], ["Li", "2e", 0.2866, 0.25, 0.6431], ["Li", "2e", 0.4264, 0.25, 0.3865], ["Li", "2e", 0.6757, 0.25, 0.1941], ["Li", "2e", 0.8907, 0.25, 0.0104], ["Al", "2e", 0.8063, 0.25, 0.7338], ["Sb", "2e", 0.101, 0.25, 0.8324], ["Sb", "2e", 0.5637, 0.25, 0.8376], ["Sb", "2e", 0.7477, 0.25, 0.4943]], "relaxed_in": "r²SCAN", "starting_structure": "a guess, made by putting other elements into another crystal's structure, and relaxing or resizing it with learned potentials"}, "values": {"sites": {"Li1": {"Vzz_1e21_V_per_m2": -0.044, "asymmetry": 0.54, "isotope": "7Li", "quadrupole_coupling_size_MHz": 0.043, "highest_NQR_line_MHz": 0.022}, "Li2": {"Vzz_1e21_V_per_m2": -0.08, "asymmetry": 0.99, "isotope": "7Li", "quadrupole_coupling_size_MHz": 0.077, "highest_NQR_line_MHz": 0.044}, "Li3": {"Vzz_1e21_V_per_m2": -0.014, "asymmetry": 0.65, "isotope": "7Li", "quadrupole_coupling_size_MHz": 0.013, "highest_NQR_line_MHz": 0.007}, "Li4": {"Vzz_1e21_V_per_m2": -0.05, "asymmetry": 0.64, "isotope": "7Li", "quadrupole_coupling_size_MHz": 0.048, "highest_NQR_line_MHz": 0.026}, "Li5": {"Vzz_1e21_V_per_m2": 0.103, "asymmetry": 0.01, "isotope": "7Li", "quadrupole_coupling_size_MHz": 0.1, "highest_NQR_line_MHz": 0.05}, "Li6": {"Vzz_1e21_V_per_m2": 0.047, "asymmetry": 0.35, "isotope": "7Li", "quadrupole_coupling_size_MHz": 0.045, "highest_NQR_line_MHz": 0.023}, "Al": {"Vzz_1e21_V_per_m2": 5.2, "asymmetry": 0.14, "isotope": "27Al", "quadrupole_coupling_size_MHz": 18.4, "highest_NQR_line_MHz": 5.51}, "Sb1": {"Vzz_1e21_V_per_m2": 11.5, "asymmetry": 0.85, "Vzz_axis": "towards a neighbouring Al", "isotope": "121Sb", "quadrupole_coupling_size_MHz": 151, "highest_NQR_line_MHz": 40.9}, "Sb2": {"Vzz_1e21_V_per_m2": 11.7, "asymmetry": 0.27, "Vzz_axis": "towards a neighbouring Al", "isotope": "121Sb", "quadrupole_coupling_size_MHz": 154, "highest_NQR_line_MHz": 45.6}, "Sb3": {"Vzz_1e21_V_per_m2": -14.2, "asymmetry": 0.52, "Vzz_axis": "along a", "isotope": "121Sb", "quadrupole_coupling_size_MHz": 186, "highest_NQR_line_MHz": 53.4}}}, "ground_state": {"method": "r²SCAN", "program": "dft", "energy_above_hull_meV_per_atom": 75, "magnetic_order": "none"}, "notes_on_the_results": {"notes": ["By Löwdin's projections, Sb1's p orbital along the axis of Vzz holds 1.30 electrons, and the two across it 1.60 each on average; Sb2's p orbital along the axis of Vzz holds 1.29 electrons, and the two across it 1.59 each on average; Sb3's p orbital along the axis of Vzz holds 1.66 electrons, and the two across it 1.42 each on average. These counts move charge from anions to cations, so they compare only between sites with like neighbours, and to about 0.03 electron. In our tests such counts followed large changes of a gradient, but not always those of about 10%.", "Where the asymmetry is near 1, Vzz's sign and axis say little.", "The remaining notes are on the crystal's structure and ground state.", "The crystal's relaxation moved far from the starting structure.", "In r²SCAN, a gap as narrow as this crystal's is often half the real one, or less."]}, "run_times": {"this_property": ["r²SCAN single point with electric field gradients (20 atoms, 96 k-points): 10 s on 16 vCPUs (Intel Xeon).", "r²SCAN single point (20 atoms, 96 k-points): 12 s on 16 vCPUs (Intel Xeon).", "Together these used 5.9 vCPU-minutes."]}}